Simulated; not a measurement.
{"formula": "SnSe", "space_group": "Cmcm", "property": "point defect", "of": {"defect": "interstitial Sn"}, "method": {"name": "DD-RSH-CAM supercell at one k-point, with the atoms held where r²SCAN+rVV10 left them after a search in PBEsol, and corrected for its size", "program": "VASP 6.6.1, with our DFT code for the band gap and the permittivities, and pydefect 0.10.1 for the correction", "known_error": "This sort of defect wasn't checked systematically, but donors' levels deeper than 0.1 eV were 0.4 eV from measured ones on average, and anion vacancies' 0.2 eV."}, "notes": ["VASP then ran DD-RSH-CAM on six of the defect's structures and on the perfect cell, with the atoms held. Those are the states that were stable in r²SCAN or might become so, and the hybrid hasn't tested any other charge. The valence-band top is the perfect cell's highest level, moved by r²SCAN's step from its k-point to the true top, and the gap of 0.3 eV is DD-RSH-CAM's by our DFT code. These values leave out spin–orbit coupling, which narrows the ground state's gap by 0.03 eV. DD-RSH-CAM's share of exact exchange falls from 100% at short range to 5% at long range, which is the inverse of the crystal's electronic permittivity, and is half way between at 0.4 Å.", "Only the nearest neighbours are listed, so longer bonds may be left out.", "A shallow level's depth isn't the hybrid's own, since the model takes its mass and permittivity from the study in r²SCAN.", "The remaining notes are on the crystal's structure and ground state.", "A real form can lie above another if it is made at high pressure or temperature. DFT can also misrank two forms, as r²SCAN puts rutile above anatase, and hcp Co above bcc."], "caution": "Some of these results are doubtful; see the notes after them.", "structure": {"cell": {"a": 4.249, "b": 11.787, "c": 4.224}, "sites": [["Sn", "4c", 0, 0.1252, 0.25], ["Se", "4c", 0, 0.3547, 0.25]], "relaxed_in": "r²SCAN+rVV10", "starting_structure": "a calculated one from the Materials Project"}, "values": {"host_band_gap_eV": 0.33, "stable_charges": [2, 1, 0], "further_charges_may_be_stable": true, "transition_levels": [{"charges": "+2/+1", "above_valence_band_eV": 0.33, "below_conduction_band_eV": 0.0, "kind": "shallow donor"}, {"charges": "+1/0", "above_valence_band_eV": 0.33, "below_conduction_band_eV": 0.0, "kind": "shallow donor"}]}, "ground_state": {"method": "r²SCAN+rVV10", "program": "our DFT code", "energy_above_hull_meV_per_atom": 20, "magnetic_order": "none"}, "notes_on_the_results": {"notes": ["By its imaginary polar vibration the perfect crystal would distort at 0 K, and these numbers are for the undistorted form.", "Charges from +4 to 0 were calculated, in a supercell of 48 atoms whose images lie 11.8 Å apart. There, at one mean-value k-point, away from Γ, VASP relaxed 22 defect structures with PBEsol, and then, with r²SCAN+rVV10, the best at each charge that the defect held. A relaxation stops, often at its first step in the second functional, once it is predicted to gain under 4 meV more in the first or 8 meV in the second, and that gain is counted. One that runs out of steps may have up to 50 meV left. The size correction (after Kumagai and Oba) uses a static permittivity taken as 21 to over 200 by axis. In our DFT code's perturbation theory with r²SCAN a polar vibration is imaginary, at 68i cm⁻¹, so the crystal has no static permittivity of its own, and that vibration is taken as real and very soft.", "As the Fermi level rises through the gap, the defect's charge goes from +2 to +1, then 0. (+2/+1) is shallow: no deeper state of its electron was found, and a hydrogen-like model with a calculated band mass of 0.2 free-electron masses binds it by under 0.01 eV. (+1/0) is shallow: no deeper state of its electron was found, and a hydrogen-like model with a calculated band mass of 0.2 free-electron masses binds it by under 0.01 eV. No negative state was found to be stable in the gap.", "Counting from the valence-band top, the study from r²SCAN+rVV10's energies, in HSE06's gap of 0.5 eV, has (+2/+1) shallow, under 0.01 eV from the conduction-band bottom by a hydrogen-like model; (+1/0) shallow, under 0.01 eV from the conduction-band bottom by a hydrogen-like model.", "At a charge of +2, it has 3 Se at 2.75 to 2.85 Å and 2 Sn at 2.83 to 3.24 Å, and one Sn atom has moved 1.3 Å away from it.", "No run was made at a negative charge, since the search stops where PBEsol shows no level of the defect's own for more electrons, so such a state isn't ruled out.", "These further numbers aren't settled. Another state at a charge of +1 isn't counted, since some of the charge is in a band. If it is counted, then by DD-RSH-CAM's own states, at +4, +3, +2, +1 and 0, (+2/+1) lies 0.51 eV inside the conduction band. The energy of so spread an electron depends on the cell. At its one k-point, the perfect crystal's lowest empty level lies 0.80 eV above the conduction-band bottom, and the electron gains up to 0.09 eV by exchange with itself.", "The remaining notes are on the crystal's structure and ground state.", "The crystal lies 20 meV per atom above another structure of this formula, one from the Materials Project in space group Pnma.", "In r²SCAN+rVV10, a gap as narrow as this crystal's is often half the real one, or less."]}, "run_times": {"this_property": ["Our DFT code, r²SCAN DFPT permittivity and Born charges with their ground state (4 atoms, 420 k-points, 990-point k-mesh for the density and further k-points of its own for the field's response): 67 s on 16 vCPUs (AMD EPYC).", "Our DFT code, RPA@r²SCAN dielectric matrix at one q-point with its ground state (4 atoms, 6 k-points, 949 empty bands, 150 eV screening cutoff): 8 s on 16 vCPUs (AMD EPYC).", "Our DFT code, DD-RSH-CAM single point (4 atoms, 189 k-points): 37 s on 16 vCPUs (AMD EPYC).", "Our DFT code, DD-RSH-CAM's screened stand-in single point with band energies, 3 runs (4 atoms, 189 k-points): from 70 s (bands at 8 k-points) to 85 s (bands at 9 k-points) on 16 vCPUs (AMD EPYC), summing to 4.0 min.", "Our DFT code, r²SCAN single point, 2 runs (4 atoms): 4 s (120 k-points) and 7 s (420 k-points) on 4 vCPUs (AMD EPYC).", "Our DFT code, r²SCAN single point with band energies, 4 runs (4 atoms): from 5 s (192 k-points, bands at 4 k-points) to 12 s (216 k-points, bands at 203 k-points) on 4 vCPUs (AMD EPYC), summing to 30 s.", "Our DFT code, HSE06 single point with band energies (4 atoms, 189 k-points, bands at 10 k-points): 87 s on 16 vCPUs (AMD EPYC).", "Our DFT code, r²SCAN DFPT Γ-point phonons, permittivity and Born charges with their ground state (4 atoms, 420 k-points, 990-point k-mesh for the density and further k-points of its own for the field's response): 77 s on 16 vCPUs (AMD EPYC).", "pydefect, finite-size charge corrections, 25 runs: 2 to 4 s each on 4 vCPUs, summing to 75 s.", "Its runs, timed or not, include those on the perfect crystal, and the semilocal search for the defect's structures."]}}